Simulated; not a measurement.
{"formula": "Na3ScF6", "space_group": "P2_1/c", "property": "phonon spectrum", "method": {"name": "harmonic phonons by finite displacements in r²SCAN", "program": "Our DFT code for the forces and phonopy 4.13 for the interpolation, with our own scripts for the force constants and sums", "known_error": "In our tests of r²SCAN, 11 of 136 crystals with a measured structure had an imaginary mode, and in 7 crystals whose lowest mode was at 20i to 73i cm⁻¹, VASP's lay within 9 cm⁻¹ of it."}, "notes": ["The LO–TO splitting is from Born charges and ε∞ found by perturbation theory in our DFT code with r²SCAN.", "The optical frequencies at Γ are without the shift of the longitudinal modes.", "The zone's boundary is listed only where a wave doubles the cell.", "A negative frequency is an imaginary one.", "Wavevectors q are in the reciprocal axes of the conventional cell.", "The remaining notes are on the crystal's structure and ground state.", "The gap of a halide in r²SCAN is typically 25 to 35% too narrow, by our tests."], "caution": "Some of these results are doubtful; see the notes after them.", "values": {"has_imaginary_modes": null, "highest_frequency_cm-1": 590, "optical_frequencies_at_gamma_cm-1": [24, 54, 65, 83, 89, 108, 118, 121, 133, 134, 140, 145, 146, 146, 147, 160, 161, 168, 178, 185, 197, 202, 202, 204, 211, 214, 220, 220, 234, 236, 246, 254, 255, 258, 264, 266, 268, 270, 277, 288, 290, 300, 303, 319, 331, 390, 401, 404, 437, 446, 458, 464, 490, 499, 506, 509, 517], "highest_longitudinal_frequency_at_gamma_cm-1": 590, "frequencies_at_zone_boundary_cm-1": {"q = (1/2, 0, 0)": [-15, 62, 67, 74, 76, 82, 86, 93, 94, 111, 113, 125, 127, 129, 138, 141, 144, 152, 167, 175, 181, 181, 183, 196, 197, 198, 204, 209, 215, 221, 234, 235, 240, 242, 254, 258, 260, 262, 273, 273, 277, 279, 280, 290, 308, 311, 320, 322, 400, 405, 416, 418, 450, 454, 454, 478, 514, 518, 557, 570], "q = (1/2, 0, 1/2)": [41, 41, 63, 63, 82, 82, 93, 93, 107, 107, 112, 112, 128, 128, 130, 130, 154, 154, 165, 165, 175, 175, 188, 188, 208, 208, 214, 214, 221, 221, 228, 228, 241, 241, 253, 253, 255, 255, 274, 274, 281, 281, 288, 288, 307, 307, 317, 317, 402, 402, 415, 415, 456, 456, 478, 478, 516, 516, 558, 558], "q = (1/2, 1/2, 1/2)": [41, 41, 59, 59, 86, 86, 112, 112, 113, 113, 121, 121, 127, 127, 136, 136, 150, 150, 157, 157, 163, 163, 173, 173, 179, 179, 192, 192, 223, 223, 232, 232, 243, 243, 248, 248, 269, 269, 278, 278, 289, 289, 291, 291, 297, 297, 343, 343, 397, 397, 443, 443, 470, 470, 480, 480, 510, 510, 524, 524], "q = (0, 1/2, 0)": [42, 42, 69, 69, 82, 82, 95, 95, 108, 108, 115, 115, 125, 125, 138, 138, 157, 157, 168, 168, 177, 177, 194, 194, 205, 205, 208, 208, 219, 219, 230, 230, 236, 236, 252, 252, 262, 262, 269, 269, 285, 285, 291, 291, 300, 300, 315, 315, 397, 397, 419, 419, 470, 470, 479, 479, 511, 511, 551, 551], "q = (0, 0, 1/2)": [50, 50, 57, 57, 60, 60, 85, 85, 103, 103, 119, 119, 134, 134, 152, 152, 159, 159, 175, 175, 182, 182, 190, 190, 196, 196, 204, 204, 213, 213, 228, 228, 242, 242, 253, 253, 260, 260, 277, 277, 283, 283, 291, 291, 300, 300, 327, 327, 397, 397, 411, 411, 465, 465, 486, 486, 508, 508, 548, 548], "q = (1/2, 1/2, 0)": [53, 53, 80, 80, 91, 91, 106, 106, 107, 107, 112, 112, 126, 126, 129, 129, 141, 141, 154, 154, 166, 166, 176, 176, 183, 183, 197, 197, 233, 233, 234, 234, 249, 249, 255, 255, 266, 266, 274, 274, 280, 280, 285, 285, 300, 300, 342, 342, 398, 398, 421, 421, 484, 484, 494, 494, 509, 509, 517, 517], "q = (0, 1/2, 1/2)": [55, 55, 61, 61, 76, 76, 96, 96, 109, 109, 113, 113, 135, 135, 150, 150, 154, 154, 161, 161, 175, 175, 202, 202, 206, 206, 208, 208, 219, 219, 224, 224, 244, 244, 247, 247, 266, 266, 269, 269, 285, 285, 288, 288, 294, 294, 320, 320, 400, 400, 421, 421, 450, 450, 472, 472, 514, 514, 562, 562]}, "dispersion_cm-1": {"(ζ, 0, 0)": {"ζ = 0": [0, 0, 0, 36, 54, 65, 83, 89, 107, 120, 121, 133, 134, 143, 145, 146, 147, 160, 161, 161, 168, 178, 193, 197, 201, 202, 204, 214, 218, 220, 220, 234, 237, 254, 254, 255, 261, 264, 266, 270, 277, 283, 288, 290, 303, 313, 330, 331, 390, 401, 404, 437, 450, 458, 481, 490, 506, 509, 517, 589], "ζ = 1/4*": [9, 49, 53, 65, 67, 83, 89, 91, 101, 107, 114, 120, 123, 134, 142, 147, 150, 156, 157, 164, 170, 183, 184, 189, 204, 208, 212, 217, 221, 223, 230, 236, 237, 242, 250, 255, 260, 260, 265, 275, 279, 282, 284, 292, 304, 306, 325, 327, 394, 405, 408, 423, 451, 460, 468, 497, 511, 511, 528, 581], "ζ = 11/24*": [-15, 63, 66, 74, 76, 82, 86, 94, 94, 110, 113, 124, 128, 131, 137, 139, 146, 151, 167, 175, 178, 180, 183, 197, 197, 200, 204, 210, 215, 221, 234, 235, 240, 242, 253, 258, 261, 262, 272, 273, 277, 279, 281, 290, 307, 311, 320, 322, 400, 405, 415, 418, 450, 455, 455, 479, 514, 518, 556, 570], "ζ = 1/2": [-15, 62, 67, 74, 76, 82, 86, 93, 94, 111, 113, 125, 127, 129, 138, 141, 144, 152, 167, 175, 181, 181, 183, 196, 197, 198, 204, 209, 215, 221, 234, 235, 240, 242, 254, 258, 260, 262, 273, 273, 277, 279, 280, 290, 308, 311, 320, 322, 400, 405, 416, 418, 450, 454, 454, 478, 514, 518, 557, 570]}, "(0, ζ, 0)": {"ζ = 0": [0, 0, 0, 24, 60, 65, 83, 89, 115, 118, 122, 133, 134, 140, 145, 146, 146, 149, 160, 165, 168, 179, 185, 197, 201, 201, 208, 211, 214, 220, 220, 235, 236, 246, 254, 258, 264, 266, 268, 270, 277, 288, 290, 292, 300, 312, 319, 331, 390, 401, 404, 437, 446, 464, 489, 499, 506, 509, 516, 577], "ζ = 1/4*": [37, 43, 54, 65, 68, 79, 82, 90, 102, 114, 117, 117, 125, 132, 134, 152, 154, 154, 155, 174, 180, 180, 186, 194, 200, 201, 203, 211, 215, 221, 230, 240, 240, 248, 248, 254, 259, 262, 266, 277, 279, 280, 287, 295, 297, 310, 319, 322, 392, 404, 408, 422, 459, 467, 482, 503, 509, 509, 521, 570], "ζ = 1/2": [42, 42, 69, 69, 82, 82, 95, 95, 108, 108, 115, 115, 125, 125, 138, 138, 157, 157, 168, 168, 177, 177, 194, 194, 205, 205, 208, 208, 219, 219, 230, 230, 236, 236, 252, 252, 262, 262, 269, 269, 285, 285, 291, 291, 300, 300, 315, 315, 397, 397, 419, 419, 470, 470, 479, 479, 511, 511, 551, 551]}, "(0, 0, ζ)": {"ζ = 0": [0, 0, 0, 54, 65, 81, 83, 89, 107, 121, 121, 133, 134, 140, 145, 146, 147, 153, 160, 161, 168, 178, 197, 201, 201, 204, 205, 214, 219, 220, 220, 234, 238, 252, 254, 255, 264, 264, 266, 270, 276, 277, 288, 290, 303, 312, 321, 331, 390, 401, 404, 437, 458, 464, 487, 490, 506, 509, 517, 570], "ζ = 1/4*": [27, 30, 51, 54, 62, 71, 75, 89, 106, 114, 119, 129, 132, 140, 146, 150, 155, 157, 162, 169, 170, 180, 195, 196, 199, 202, 206, 210, 212, 220, 225, 233, 237, 246, 254, 257, 257, 262, 270, 277, 278, 284, 287, 289, 301, 308, 323, 330, 392, 402, 404, 427, 461, 465, 486, 490, 506, 508, 528, 565], "ζ = 1/2": [50, 50, 57, 57, 60, 60, 85, 85, 103, 103, 119, 119, 134, 134, 152, 152, 159, 159, 175, 175, 182, 182, 190, 190, 196, 196, 204, 204, 213, 213, 228, 228, 242, 242, 253, 253, 260, 260, 277, 277, 283, 283, 291, 291, 300, 300, 327, 327, 397, 397, 411, 411, 465, 465, 486, 486, 508, 508, 548, 548]}}, "density_of_states": {"bin_width_cm-1": 40, "percent_of_modes": [1, 8, 10, 12, 12, 11, 14, 10, 2, 2, 4, 4, 6, 2, 1], "percent_imaginary": "<0.1"}, "mean_frequency_cm-1": null, "zero_point_energy_meV_per_atom": null, "vibrational_entropy_J_per_K_mol_atoms": null, "isochoric_heat_capacity_J_per_K_mol_atoms": null}, "structure": {"cell": {"a": 5.536, "b": 5.792, "c": 9.666, "beta": 123.73}, "sites": [["Na", "2a", 0, 0, 0], ["Na", "4e", 0.221, 0.0596, 0.7399], ["Sc", "2d", 0.5, 0, 0.5], ["F", "4e", 0.1474, 0.1792, 0.4455], ["F", "4e", 0.2483, 0.7137, 0.4198], ["F", "4e", 0.3966, 0.0682, 0.2681]], "relaxed_in": "r²SCAN", "starting_structure": "a measured one from the Crystallography Open Database"}, "ground_state": {"method": "r²SCAN", "program": "our DFT code", "energy_above_hull_meV_per_atom": 0, "magnetic_order": "none"}, "notes_on_the_results": {"notes": ["The force constants are from frozen waves at 8 distinct wavevectors, on a superlattice that is at least 11 Å across. One more wave was calculated, where the interpolation was imaginary.", "It isn't settled whether any mode is imaginary. The lowest calculated mode is 15i cm⁻¹ at q = (1/2, 0, 0). That mode's stiffness is within the calculation's noise of zero. It has 72% of its kinetic energy on F and 28% on Na. F moves furthest.", "The sums over the modes don't count as values, since they need every mode to be real, which is in doubt. With every imaginary mode taken as a real one of the same size, the sums over the zone give a mean frequency of 245 cm⁻¹, a zero-point energy of 45.6 meV per atom, and at 298 K an entropy of 26.8 and a heat capacity of 21.7 J/(K·mol of atoms). The lowest gap in the spectrum runs from 343 to 390 cm⁻¹.", "The dispersion's lines are in the reciprocal axes of the conventional cell, and run from Γ up to the wave that doubles the primitive cell. A point with * is interpolated, which is least sure for the lowest branches, and can make a real mode imaginary. At ζ = 0 the longitudinal modes have their shift for that direction. Here the interpolation may well make the lowest modes too soft."]}, "run_times": {"this_property": ["Our DFT code, r²SCAN single point, 38 runs (20 atoms): from 13 s (36 k-points) to 25 s (32 k-points) on 4 vCPUs (AMD EPYC), summing to 12 min.", "Our DFT code, r²SCAN single point, 141 runs: from 10 s (40 atoms, 16 k-points) to 27 s (60 atoms, 12 k-points) on 16 vCPUs, summing to 35 min.", "Our DFT code, r²SCAN DFPT permittivity and Born charges with their ground state (20 atoms, 36 k-points, further k-points of its own for the field's response): 10 s on 16 vCPUs (AMD EPYC).", "phonopy, phonon spectrum and thermal properties from given force constants (20 atoms): 8 s on 4 vCPUs (AMD EPYC).", "phonopy, phonon density of states from given force constants (20 atoms): 4 s on 4 vCPUs (AMD EPYC).", "phonopy, phonon dispersion from given force constants (20 atoms): 2 s on 4 vCPUs (AMD EPYC).", "Together these used 10 vCPU-hours."]}}